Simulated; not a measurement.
{"formula": "K4AuI3", "space_group": "Cmmm", "property": "Bader charges", "method": {"name": "r²SCAN+rVV10, with Bader's analysis of the density", "program": "our DFT code", "known_error": "In our tests on over 100 crystals, our DFT code's and VASP's mean charges of an element differed by 0.01 e in the median, and by about 0.3 e at most, in perchlorates, where our DFT code's match a calculation with all the electrons."}, "notes": ["A Bader charge is not an oxidation state: in a salt it's usually smaller, and in an alloy it also counts how the atoms share the space.", "Our own script averages the atoms' charges, and gives any maximum of the density on a bond between two like atoms of a non-metal or metalloid to those atoms.", "The values leave out spin–orbit coupling.", "The remaining notes are on the crystal's structure and ground state.", "In our tests on compounds of Rh, Ir, Pd, Pt or Au with oxygen or a halogen, the gap in r²SCAN+rVV10 was typically 30 to 50% narrower than HSE06's, which may itself be too wide."], "structure": {"cell": {"a": 9.771, "b": 13.82, "c": 4.888}, "sites": [["K", "4g", 0.2586, 0, 0], ["K", "4j", 0, 0.2546, 0.5], ["Au", "2c", 0.5, 0, 0.5], ["I", "2d", 0, 0, 0.5], ["I", "4e", 0.25, 0.25, 0]], "relaxed_in": "r²SCAN+rVV10", "starting_structure": "a calculated one from the Alexandria database"}, "values": {"mean_charges_e": {"K": 0.82, "Au": -0.82, "I": -0.82}, "mean_basin_volumes_Å3": {"K": 22.7, "Au": 55.3, "I": 61.4}}, "ground_state": {"method": "r²SCAN+rVV10", "program": "our DFT code", "energy_above_hull_meV_per_atom": 41, "magnetic_order": "none"}, "run_times": {"this_property": ["Our DFT code, r²SCAN+rVV10 single point with Bader charges (8 atoms, 120 k-points): 31 s on 4 vCPUs (Intel Xeon)."]}}